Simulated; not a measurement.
{"step": "Ti(N(CH3)2)2(NH)* → Ti(HN(CH3)2)(N(CH3)2)N*", "face": "TiN(100)", "about": "Part of a network of reactions for the thermal atomic layer deposition of TiN on itself. The slab was cut from the crystal at rev-vdW-DF2's lattice (a = 4.230 Å), and is 6.4 Å thick, with its lowest 50% of atoms held and N and Ti outermost. In rev-vdW-DF2 it had the lowest surface energy of 6 endings with the film's own formula, of 6 low-index faces that aren't polar, each in its smallest cell. In rev-vdW-DF2's tests of this slab with Cl, CO and an adatom, a finer k-mesh than the energies' moved an energy of adsorption by up to 0.03 eV (1.4%), a wider cell (where the site was the same) by 0.010 eV (0.5%), and more held layers by 0.12 eV (6.2%), where the percentages are of those energies' mean size. Its low work function can bring the program's warning of density in the vacuum, but 7.5 Å more vacuum moved the energies of NH₃, NH₂ and Br by under 0.001 eV (0.1% of their binding). Vibrations are taken on a rigid slab, so by the reduced mass the stretch of a bond to one of its N, other than H's, can be a quarter or more too low.", "method": "Plane-wave PAW DFT in our DFT code. rev-vdW-DF2 made the structures and vibrations, from starts that learned potentials proposed, and r²SCAN+rVV10, optB88-vdW and RPBE are single points on those structures. optB88-vdW is close kin to rev-vdW-DF2, so their agreement shows little, and RPBE has no dispersion, so it binds large fragments too weakly. A star marks what is adsorbed. Each fragment is alone in its cell on a clean face, where a film that grows is crowded and rough. Energies are electronic, with no zero-point energy unless they say so. The slab is Ti48N48, with its lowest 48 atoms held, in a cell of 1.07 nm² by 25 Å, with a dipole correction. Its k-mesh is 2×2 shifted for structures and 3×3 for energies, which are extrapolated from a Gaussian smearing of 0.2 eV. Each energy had a search for lower electronic states. rev-vdW-DF2's also tested for a magnet, and the other methods have spin only where it found one. Wavenumbers are with the slab held still, so by the reduced mass the stretch of a bond to one of its atoms is too low, by up to about half where that atom is much the lighter. Reactants and products are each at their lowest found, and apart, from runs that aren't among those timed here. Atoms count as bonded within 1.22 times the sum of their covalent radii plus 0.1 Å, and hollows of different stacking aren't told apart.", "search": "The learned potential PET-MAD began 18 scans and 40 guesses with the bonds half made, and refined the lowest, which it also tried at 24 other places. Another learned potential climbed from 32 copies of the lowest tops. DFT tried 4 of the lowest paths, and a lower one may exist. Moves between sites and conformers are taken to be faster than the step. One calculator jumped between all these structures, which is the likely cause of any warning on its trajectory's energy.", "known_errors": ["Against 15 barriers of small molecules on Ru, Rh, Ir and NiAl, derived from measurements (three are those of functionals that match molecular beams, one of them RPBE), the mean absolute error was 0.41 eV (46% of the mean size) in rev-vdW-DF2, 0.50 (55%) in r²SCAN+rVV10, 0.35 (39%) in optB88-vdW and 0.16 (18%) in RPBE. On average rev-vdW-DF2 put the 7 from the gas 0.56 eV (77%) too low, the 5 splittings on the surface 0.29 eV (31%) too low and the 3 recombinations 0.28 eV (22%) too high. In rev-vdW-DF2, 29 differences between them of over 0.2 eV (0.87 on average) were 58% off, and 86% had the right sign. So rev-vdW-DF2 missed our pass mark (0.2 eV and 25%, with differences under 50% off and 85% right in sign). RPBE met it. Trends between faces are barely tested. No measured case had a halogen, a precursor or a large ligand, or was on Mo or a silicide.", "In all 26 whole reactions that were checked against tabulated enthalpies (of metal halides, carbonyls and RuO₄), all four methods put the way from the gaseous precursor to the film too far uphill, by a mean 1.6 to 1.9 eV a molecule (47% to 57% of the mean size). Their spread doesn't show this error, and how it's shared among the steps is unknown.", "A random 162 steps were searched again on PET-MAD alone, about three times as hard and from another seed. In rev-vdW-DF2 its top was over 0.1 eV lower (about 14% of a typical barrier) in 24, and that much higher in 11. Only 10 of the lower ones were converged saddles that lead to the products, and those were at most 0.5 eV lower.", "As a test of the program alone, VASP made r²SCAN+rVV10 single points on the same structures for 1099 steps of smaller fragments without spin. Its barriers differed from our DFT code's by a mean 0.004 eV (0.6% of their mean size), and by at most 0.03."], "outcome": "The top is a saddle that was converged on DFT's forces, with a negative curvature along its mode. DFT relaxations from its two sides gave the structures before and after it. Those could stop at 0.05 eV/Å, so either may be a shelf and no true minimum.", "top_above_the_reactants_eV": {"rev-vdW-DF2": 1.8, "r²SCAN+rVV10": 1.92, "optB88-vdW": 1.87, "RPBE": 1.5, "range": "0.42 eV, 24% of their mean size (0.12 eV without RPBE)"}, "reaction_energy_eV": {"rev-vdW-DF2": 0.95, "r²SCAN+rVV10": 1.05, "optB88-vdW": 0.96, "RPBE": 0.68, "range": "0.37 eV, 41% of their mean size (0.10 eV without RPBE)", "signs": "agree"}, "rates": {"about": "By transition-state theory, at kT/h over the highest in free energy of the top and the two sides, with no tunnelling, diffusion or count of equivalent paths. Where two fragments meet, a constant is per site, and is to be multiplied by both coverages. The adsorbate's atoms vibrate harmonically on a rigid slab, with imaginary modes and those under 50 cm⁻¹ raised to that, which understates the entropy of what is loosely bound.", "°C": [200, 300, 400], "forward": {"rev-vdW-DF2_zero_point_change_to_the_top_eV": -0.07, "rev-vdW-DF2_prefactor_over_the_top_at_300_°C_per_s": "1.9e+13", "log10_rate_constant_per_s": {"rev-vdW-DF2": [-5.2, -1.9, 0.3], "r²SCAN+rVV10": [-6.4, -3.0, -0.6], "optB88-vdW": [-5.9, -2.6, -0.2], "RPBE": [-1.9, 0.7, 2.6], "range": [4.5, 3.7, 3.2], "range_without_RPBE": [1.2, 1.1, 0.9]}}, "backward": {"rev-vdW-DF2_zero_point_change_to_the_top_eV": -0.18, "rev-vdW-DF2_prefactor_over_the_top_at_300_°C_per_s": "1.2e+13", "log10_rate_constant_per_s": {"rev-vdW-DF2": [5.9, 7.2, 8.1], "r²SCAN+rVV10": [5.8, 7.1, 8.0], "optB88-vdW": [5.3, 6.7, 7.7], "RPBE": [6.3, 7.5, 8.4], "range": [1.0, 0.8, 0.7], "range_without_RPBE": [0.6, 0.5, 0.4]}}}, "in_rev-vdW-DF2": {"apart": {"Ti(N(CH3)2)2(NH)*": "Ti to 1 N and 4 Ti; N to 1 Ti (×3)", "Ti(HN(CH3)2)(N(CH3)2)N*": "Ti to 1 N and 4 Ti; N to 1 Ti (×2)"}, "along_the_path": {"before": {"eV_against_the_top_on_the_structures_mesh": -1.66, "parting_N20–H21_Å": 1.02, "forming_N6–H21_Å": 3.72, "bonded": "Ti to 1 N and 4 Ti; N to 1 Ti (×2)"}, "top": {"eV_against_the_top_on_the_structures_mesh": 0.0, "parting_N20–H21_Å": 1.35, "forming_N6–H21_Å": 1.38, "bonded": "Ti to 1 N and 4 Ti; N to 1 Ti (×2)"}, "after": {"eV_against_the_top_on_the_structures_mesh": -0.76, "parting_N20–H21_Å": 2.77, "forming_N6–H21_Å": 1.03, "bonded": "Ti to 1 N and 4 Ti; N to 1 Ti (×2)"}}, "at_the_top": {"bonds_to_the_slab_Å": {"Ti1–N(s)": [1.97], "Ti1–Ti(s)": [2.79, 2.92, 3.22, 3.23], "N15–Ti(s)": [2.3], "N20–Ti(s)": [1.97]}, "own_bonds_Å": {"Ti1–N6": 2.1, "C2–N6": 1.46, "N6–C7": 1.45, "Ti1–N15": 2.04, "C11–N15": 1.47, "N15–C16": 1.47, "Ti1–N20": 1.78, "Ti1–H21": 1.87, "N20–H21": 1.35}, "bader_charge_e": -0.26, "bader_charges_e": {"Ti1": 1.7, "C2": 0.33, "N6": -1.15, "C7": 0.35, "C11": 0.31, "N15": -1.16, "C16": 0.31, "N20": -1.25}, "work_function_eV": {"clean": 3.17, "with_it": 2.92}, "d_band_centre_of_the_bonded_atoms_when_clean_eV": 0.79, "largest_move_of_a_slab_atom_Å": 0.28, "wavenumbers_cm-1": "1543i 57 64 68 87 105 120 129 155 174 198 209 220 247 258 262 274 300 329 345 398 492 517 578 758 913 925 1025 1033 1058 1061 1106 1112 1117 1123 1205 1222 1276 1372 1392 1396 1405 1415 1417 1427 1430 1437 1445 1451 1461 1725 2810 2835 2852 2862 2880 2885 2888 2903 2944 2960 2970 3024", "structure_Å": "Ti1 0.00 0.00 2.04; C2 0.29 -0.88 4.86; H3 1.32 -0.80 5.26; H4 -0.30 -1.48 5.58; H5 -0.15 0.13 4.85; N6 0.27 -1.46 3.53; C7 0.78 -2.82 3.48; H8 1.87 -2.87 3.68; H9 0.27 -3.47 4.22; H10 0.61 -3.26 2.49; C11 -1.43 2.58 2.83; H12 -1.45 2.48 3.93; H13 -1.50 3.67 2.61; H14 -2.31 2.06 2.42; N15 -0.21 2.02 2.26; C16 0.95 2.67 2.88; H17 1.89 2.21 2.55; H18 1.00 3.75 2.61; H19 0.89 2.62 3.99; N20 -1.69 -0.58 2.07; H21 -0.98 -1.30 2.96; Ti(s) -0.20 2.04 -0.04; Ti(s) 2.37 0.29 -0.14; Ti(s) -1.94 -0.57 0.12; Ti(s) 0.65 -2.28 -0.14; N(s) 0.23 -0.12 0.09"}}, "run_times": ["a search for a fragment's poses with the learned potential PET-MAD (117 atoms): 815 s on 16 vCPUs (AMD EPYC).", "a search for a step's saddles with the learned potential PET-MAD (117 atoms): 2,012 s on 16 vCPUs (Intel Xeon).", "rev-vdW-DF2 search for a saddle and its ends in our DFT code, with the learned potential PET-MAD choosing the steps, 2 runs (117 atoms): 991 to 1,615 s each on 16 vCPUs (AMD EPYC, Intel Xeon).", "rev-vdW-DF2 relaxation of a slab in our DFT code (96 atoms): 72 s on 16 vCPUs (Intel Xeon).", "rev-vdW-DF2 single point on a slab in our DFT code, with a search for lower electronic states, 3 runs (96 to 117 atoms): 53 to 524 s each on 16 vCPUs (AMD EPYC, Intel Xeon).", "r²SCAN+rVV10 single point on a slab in our DFT code, with a search for lower electronic states, 2 runs (96 to 117 atoms): 141 to 194 s each on 16 vCPUs (AMD EPYC).", "optB88-vdW single point on a slab in our DFT code, with a search for lower electronic states, 2 runs (96 to 117 atoms): 51 to 53 s each on 16 vCPUs (AMD EPYC).", "RPBE single point on a slab in our DFT code, with a search for lower electronic states, 2 runs (96 to 117 atoms): 61 to 125 s each on 16 vCPUs (Intel Xeon).", "searches for saddles and their ends with a learned potential, and not DFT (117 atoms): 18 s on one shared H100.", "rev-vdW-DF2 force constants of an adsorbate by finite differences in our DFT code, 4 runs (117 atoms): 489 to 865 s each on 16 vCPUs (AMD EPYC, Intel Xeon)."]}